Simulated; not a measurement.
{"formula": "Ca2Au6GeSi", "space_group": "Pmmn", "property": "electric field gradients and quadrupole couplings", "method": {"name": "r²SCAN", "program": "dft", "known_error": "These runs use's own PAW data, which differ from the ground state's."}, "notes": ["The gradients are for atoms at rest. Vzz is the tensor's principal value of largest size. A coupling is the size of eQVzz/h, for the isotope's tabulated quadrupole moment Q (Stone, IAEA, INDC(NDS)-0833, 2021). A site's number counts its element's sites in the structure's order.", "Spin–orbit coupling is left out, which can move the gradients at and beside Au. In our tests it moved some heavy elements' by next to nothing, and Bi's in Bi₂Se₃ by over half."], "caution": "Some of these results are doubtful; see the notes after them.", "values": {"sites": {"Ca": {"Vzz_1e21_V_per_m2": -1.22, "asymmetry": 0.24, "isotope": "43Ca", "quadrupole_coupling_size_MHz": 1.2, "highest_NQR_line_MHz": 0.257}, "Au1": {"Vzz_1e21_V_per_m2": -18.4, "asymmetry": 0.76, "Vzz_axis": "at 34° to its shortest bond (to Si)", "isotope": "197Au", "quadrupole_coupling_size_MHz": 243, "highest_NQR_line_MHz": 133}, "Au2": {"Vzz_1e21_V_per_m2": 23.2, "asymmetry": 0.09, "Vzz_axis": "at 55° to its shortest bond (to Si)", "isotope": "197Au", "quadrupole_coupling_size_MHz": 307, "highest_NQR_line_MHz": 154}, "Au3": {"Vzz_1e21_V_per_m2": 42.3, "asymmetry": 0.42, "Vzz_axis": "along b", "isotope": "197Au", "quadrupole_coupling_size_MHz": 559, "highest_NQR_line_MHz": 288}, "Ge": {"Vzz_1e21_V_per_m2": 4.01, "asymmetry": 0.04, "isotope": "73Ge", "quadrupole_coupling_size_MHz": 19.0, "highest_NQR_line_MHz": 3.17}, "Si": {"Vzz_1e21_V_per_m2": 0.48, "asymmetry": 0.47}}}, "structure": {"origin_choice": 2, "cell": {"a": 5.652, "b": 8.529, "c": 8.944}, "sites": [["Ca", "4e", 0.25, 0.5036, 0.2339], ["Au", "4e", 0.25, 0.007, 0.629], ["Au", "4f", 0.0044, 0.25, 0.4839], ["Au", "4f", 0.5025, 0.25, 0.02], ["Ge", "2a", 0.25, 0.25, 0.7873], ["Si", "2b", 0.25, 0.75, 0.7562]], "relaxed_in": "r²SCAN", "starting_structure": "a calculated one from the Alexandria database"}, "ground_state": {"method": "r²SCAN", "program": "dft", "energy_above_hull_meV_per_atom": 77, "magnetic_order": "none"}, "notes_on_the_results": {"notes": ["By Löwdin's projections in the DFT code, Au1's d orbitals hold 9.62 electrons, and dxy + dx²−y² − (dxz + dyz)/2 − dz² is +0.09, with z along the axis of Vzz; Au2's d orbitals hold 9.70 electrons, and dxy + dx²−y² − (dxz + dyz)/2 − dz² is −0.02, with z along the axis of Vzz; Au3's d orbitals hold 9.65 electrons, and dxy + dx²−y² − (dxz + dyz)/2 − dz² is −0.11, with z along the axis of Vzz. These counts move charge from anions to cations, so they compare only between sites with like neighbours, and to about 0.03 electron. A positive imbalance makes Vzz more positive, but uneven p orbitals, which aren't counted, often outweigh it.", "The gradient at Au1, Au2 and Au3 is less sure than the known error says. Those of linear gold(I) were 11 to 38% too small, and those of square-planar gold(III) up to 1.9 mm/s off, most of all where the measured one is near zero.", "At Ca, Ge and Si, a coarser mesh of k-points may change the gradient by up to a quarter, or by 0.04 × 10²¹ V/m² where it is small."]}, "run_times": {"this_property": ["r²SCAN single point with electric field gradients (20 atoms, 432 k-points): 3.1 min on 4 vCPUs (Intel Xeon).", "r²SCAN single point with electric field gradients on a coarser k-mesh as a check (20 atoms, 192 k-points): 2.7 min on 4 vCPUs (Intel Xeon).", "r²SCAN single point (20 atoms, 192 k-points): 60 s on 16 vCPUs (Intel Xeon).", "Together these used 39 vCPU-minutes."]}}